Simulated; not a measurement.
{"formula": "CuInZrSeS2", "space_group": "Cmcm", "property": "refractive index and optical absorption", "method": {"name": "r²SCAN by independent particles, moved to HSE06's gap, without excitons, local fields, phonons or spin–orbit coupling", "program": "dft", "known_error": "In our tests on 54 crystals with direct gaps over 1.2 eV, it missed the refractive index measured below the gap by 3% on average, while Abbe numbers were about a quarter too high, and absorption near the edge was often only half the measured."}, "notes": ["The onsets share the error of HSE06's gap. In our tests on nine compounds of Cu with an early transition metal, HSE06 was usually too wide, by 0.3 eV on average, and in two such oxides of Ag it was within 0.25.", "The remaining notes are on the crystal's structure and ground state.", "r²SCAN puts Cu's and Ag's filled d levels too high, so such a compound's gap is typically 0.6 to 1.1 eV too narrow, and can close."], "caution": "Some of these results are doubtful; see the notes after them.", "values": {"refractive_index_at_long_wavelengths": 3.26, "electronic_permittivity": 10.6, "refractive_index_at_589_nm": 3.84, "refractive_index_at_589_nm_by_polarisation": {"along a": 3.87, "along b": 3.4, "along c": 4.21}, "birefringence_at_long_wavelengths": 0.205, "birefringence_at_589_nm": 0.81, "abbe_number": null, "onset_of_direct_absorption_at_1_per_μm_eV": 1.25, "onset_above_band_gap_eV": 0.16, "onset_of_direct_absorption_at_10_per_μm_eV": 2.26, "direct_absorption_at_589_nm_per_μm": 8.9, "efficiency_of_an_ideal_solar_cell_0.5_μm_thick_by_direct_absorption_percent": 28.4}, "structure": {"cell": {"a": 3.74, "b": 14.302, "c": 10.024}, "sites": [["Cu", "4c", 0, 0.464, 0.25], ["In", "4c", 0, 0.7577, 0.25], ["Zr", "4a", 0, 0, 0], ["Se", "4c", 0, 0.0745, 0.25], ["S", "8f", 0, 0.3806, 0.0572]], "relaxed_in": "r²SCAN", "starting_structure": "a calculated one from the Open Quantum Materials Database"}, "ground_state": {"method": "r²SCAN", "program": "dft", "energy_above_hull_meV_per_atom": 82, "magnetic_order": "none"}, "notes_on_the_results": {"notes": ["Every transition is moved up by 0.44 eV, which makes the least direct gap 1.15 eV, as in HSE06. The band gap in HSE06 is 1.09 eV, and without phonons nothing is absorbed between the two.", "The transition across r²SCAN's least direct gap, at Γ, is weak: its Kane energy 2|p|²/m is 0.38 eV, as a mean over polarisations (0.00 along a, 0.00 along b and 1.1 along c). That is summed over the 2 transitions within about 0.03 eV of the lowest. The first transition at that point whose mean Kane energy is 1 eV or more lies 1.09 eV higher.", "Some polarisation reaches 1 per μm at 1.19 eV, and at 1.30 eV all of them do, a spread of 0.12 eV. By axis, it is first reached at 1.27 eV along a, 1.30 eV along b and 1.19 eV along c.", "Up to 8 eV, the mean ε₂, smoothed by 0.1 eV, has peaks of 2.8 at 1.6 eV, 15 at 2.9 eV and 9.7 at 4.8 eV.", "Light of 589 nm lies above the direct gap, so the index there is the real part of a complex one, which we haven't tested and which can change fast with the wavelength. The mean index rises by 0.9525 from 656 to 486 nm, for an Abbe number of 3.0, which doesn't count, since the crystal absorbs at or near those wavelengths.", "Sunlight (AM1.5G) offers 44.3 mA/cm² above the band gap of 1.09 eV, of which a film 500 nm thick on a mirror, with no reflection at its front, absorbs 38.7 by direct transitions. With only the radiative loss of a perfect absorber with that gap, a film's efficiency would be 28.4%."]}, "run_times": {"this_property": ["HSE06 single point with band energies (12 atoms, 81 k-points, bands at 6 k-points): 44 s on 16 vCPUs (AMD EPYC).", "HSE06 single point (12 atoms, 81 k-points): 2.6 min on 16 vCPUs (AMD EPYC).", "r²SCAN single point with independent-particle optics, 2 runs (12 atoms, 120 k-points): 32 s (1 k-point for the optics, 28 empty bands) and 11 min (61 empty bands, k·p interpolation between the k-points) on 4 vCPUs (AMD EPYC).", "Together these used 97 vCPU-minutes."]}}